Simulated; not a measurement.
{"material": "amorphous Ti₀.₇La₀.₃O₁.₅₉N₀.₁₈ on Si", "family": "amorphous insulators on silicon, germanium and other cubic channels", "design": {"channel": "Si", "host": "Ti", "guest": "La", "share": 0.3, "nitrogen": 0.1}, "what": "one periodic stack of amorphous Ti₀.₇La₀.₃O₁.₅₉N₀.₁₈ and Si(001), with two interfaces", "formula": "La12Ti28N8O78Si88", "method": "A stack is periodic, with two abrupt interfaces on Si(001), and has no native oxide, interlayer, hydrogen or fixed charge. The insulator has just enough extra anions to take the electrons of the faces' cut bonds. The insulator was melted and quenched between the faces by the learned potential PET-MAD, with every mass set to 25 u, under restraints that keep the channel whole, its back bonds free of anions, the anions apart and the film unpolarised. Then r²SCAN relaxed it for up to about eight steps at one k-point, with the channel's inner planes held, and lined up the two sides by the potentials at their atoms. The insulator's edges are medians over 6 cells of the glass alone, which PET-MAD quenched and r²SCAN relaxed. They are from PBE0 with 1/ε∞ of exact exchange, in one snapshot of PET-MAD's zero-point and 300 K vibrations. The channel's edges are HSE06's at r²SCAN's lattice, with the valence edge raised as spin–orbit coupling raises r²SCAN's. The code is our DFT code, but for the channel's lattice and spin–orbit shift and the glass's ε∞, which are VASP's.", "check_against_measurements": {"summary": "This method failed its check, against internal photoemission from one group on 12 channels and photoemission from seven groups on silicon. Between channels, a change in the insulator's conduction edge over the channel's valence edge was 0.68 eV off (root mean square), where 0.5 was allowed and predicting no change gives 0.70. A change of insulator was 0.69 eV off for electrons, against 0.64, and 0.87 for holes, against 0.92. Without silica, both were about twice as far off as predicting no change. Against internal photoemission, the conduction edges of insulators other than silica lay 0.5 eV too low on silicon, on average, and 0.5 eV too high on germanium. Barriers for holes were 0.7 eV too high on average, and Al₂O₃'s and HfO₂'s on silicon 0.9 to 2.3 eV too high. Nine of the alloy channels weren't compared, SiGe among them. The channel's gap, which the barrier for electrons subtracts, is unchecked, as are the density, the permittivity and the bonds.", "properties": {}}, "caveats": ["The potential feels no long-range field, and it sets where the ions near the interface end up, and so the interface's dipole. Melting eight pairs again in r²SCAN moved their mean barriers by up to 0.7 eV, and the standard errors leave that out.", "A stack has a gap if r²SCAN gives it over 0.3 eV at its one k-point. The others are averaged in, and the mean is unsound if they are the majority.", "By our own rule, a cell is partly crystallised if its cations' strongest Bragg peak is over half a perfect crystal's. Glassy ones have 0.15 to 0.4 of it, and some lie between.", "The hybrid's gaps of these glasses can miss those of real films by about 2 eV either way. Silica's is 9.9 eV against a measured 8.9 (Afanas'ev and Stesmans, 2000)."], "against_photoemission": "This very pair wasn't compared. In the check's TiO₂ on Si, the barrier for holes is 1.13 eV above one group's measured value. Nitrogen moves the valence edge, and this design may miss by another amount.", "this_stack": {"electron_barrier_ev": 0.874, "hole_barrier_ev": 2.242, "r2scan_gap_at_one_k_point_ev": 1.263}, "mean_of_all_stacks": {"electron_barrier_ev": 0.541, "hole_barrier_ev": 2.58, "percent_with_a_gap": 100.0}, "partly_crystallised": false, "strongest_bragg_peak_of_the_cations": 0.199, "mean_atom_of_the_channel_faces": {"bonds_to_insulator_anions": 2.0, "bonds_to_insulator_cations": 0.0, "bonds_along_the_face": 0.0, "share_with_under_four_bonds": 0.0}, "largest_force_left_ev_angstrom": 0.438, "quench_ps": 14.1, "structure_from_learned_potential": {"lattice_angstrom": [[10.88, 0.0, 0.0], [0.0, 10.88, 0.0], [0.0, 0.0, 29.906]], "sites_fractional": [["Si", 0.9797, 0.978, 0.4512], ["Si", 0.2793, 0.2717, 0.4559], ["Si", 0.0075, 0.5204, 0.4536], ["Si", 0.2134, 0.7238, 0.4489], ["Si", 0.5073, 0.0295, 0.4555], ["Si", 0.7336, 0.2194, 0.4588], ["Si", 0.4802, 0.4885, 0.4582], ["Si", 0.7678, 0.7632, 0.4578], ["Si", 0.1236, 0.3734, 0.4129], ["Si", 0.3768, 0.133, 0.4067], ["Si", 0.1186, 0.8725, 0.4052], ["Si", 0.3699, 0.6204, 0.4096], ["Si", 0.6284, 0.3752, 0.4151], ["Si", 0.87, 0.1216, 0.4089], ["Si", 0.6168, 0.8728, 0.4153], ["Si", 0.8704, 0.6275, 0.4078], ["Si", 0.9993, 0.249, 0.3656], ["Si", 0.25, 0.0014, 0.3639], ["Si", 0.9955, 0.7478, 0.3613], ["Si", 0.2469, 0.495, 0.3641], ["Si", 0.5056, 0.2567, 0.3639], ["Si", 0.7433, 0.9944, 0.3651], ["Si", 0.4979, 0.7494, 0.3661], ["Si", 0.7466, 0.4974, 0.3653], ["Si", 0.125, 0.125, 0.3183], ["Si", 0.375, 0.375, 0.3183], ["Si", 0.125, 0.625, 0.3183], ["Si", 0.375, 0.875, 0.3183], ["Si", 0.625, 0.125, 0.3183], ["Si", 0.875, 0.375, 0.3183], ["Si", 0.625, 0.625, 0.3183], ["Si", 0.875, 0.875, 0.3183], ["Si", 0.0, 0.0, 0.2728], ["Si", 0.25, 0.25, 0.2728], ["Si", 0.0, 0.5, 0.2728], ["Si", 0.25, 0.75, 0.2728], ["Si", 0.5, 0.0, 0.2728], ["Si", 0.75, 0.25, 0.2728], ["Si", 0.5, 0.5, 0.2728], ["Si", 0.75, 0.75, 0.2728], ["Si", 0.125, 0.375, 0.2274], ["Si", 0.375, 0.125, 0.2274], ["Si", 0.125, 0.875, 0.2274], ["Si", 0.375, 0.625, 0.2274], ["Si", 0.625, 0.375, 0.2274], ["Si", 0.875, 0.125, 0.2274], ["Si", 0.625, 0.875, 0.2274], ["Si", 0.875, 0.625, 0.2274], ["Si", 0.0, 0.25, 0.1819], ["Si", 0.25, 0.0, 0.1819], ["Si", 0.0, 0.75, 0.1819], ["Si", 0.25, 0.5, 0.1819], ["Si", 0.5, 0.25, 0.1819], ["Si", 0.75, 0.0, 0.1819], ["Si", 0.5, 0.75, 0.1819], ["Si", 0.75, 0.5, 0.1819], ["Si", 0.125, 0.125, 0.1364], ["Si", 0.375, 0.375, 0.1364], ["Si", 0.125, 0.625, 0.1364], ["Si", 0.375, 0.875, 0.1364], ["Si", 0.625, 0.125, 0.1364], ["Si", 0.875, 0.375, 0.1364], ["Si", 0.625, 0.625, 0.1364], ["Si", 0.875, 0.875, 0.1364], ["Si", 0.0091, 0.995, 0.0909], ["Si", 0.2527, 0.2469, 0.0899], ["Si", 0.0099, 0.4959, 0.0908], ["Si", 0.2558, 0.7414, 0.0915], ["Si", 0.5063, 0.9981, 0.0895], ["Si", 0.7584, 0.2418, 0.0893], ["Si", 0.5134, 0.4906, 0.0908], ["Si", 0.7477, 0.7513, 0.0903], ["Si", 0.1432, 0.3798, 0.0422], ["Si", 0.3791, 0.1211, 0.0445], ["Si", 0.1291, 0.8618, 0.046], ["Si", 0.3941, 0.6224, 0.0479], ["Si", 0.6353, 0.363, 0.042], ["Si", 0.8977, 0.1252, 0.0436], ["Si", 0.637, 0.8834, 0.0404], ["Si", 0.8789, 0.6223, 0.0497], ["Si", 0.005, 0.2717, 0.9964], ["Si", 0.2729, 0.9704, 0.0028], ["Si", 0.9806, 0.7541, 0.0006], ["Si", 0.3023, 0.4816, 0.9993], ["Si", 0.4893, 0.2549, 0.9969], ["Si", 0.7987, 0.9837, 0.997], ["Si", 0.4915, 0.7666, 0.0], ["Si", 0.7888, 0.4761, 0.0035], ["O", 0.3281, 0.2367, 0.7803], ["Ti", 0.7957, 0.5382, 0.7185], ["O", 0.2071, 0.0015, 0.9564], ["N", 0.0289, 0.2835, 0.8289], ["O", 0.9885, 0.5798, 0.6621], ["Ti", 0.9099, 0.9517, 0.7369], ["O", 0.3218, 0.6761, 0.8606], ["Ti", 0.3587, 0.5503, 0.6709], ["N", 0.2526, 0.9053, 0.6662], ["O", 0.4732, 0.4967, 0.6219], ["Ti", 0.2655, 0.3865, 0.7622], ["O", 0.352, 0.2515, 0.8892], ["O", 0.3974, 0.37, 0.9824], ["N", 0.1451, 0.5044, 0.7864], ["La", 0.7606, 0.2243, 0.7193], ["La", 0.3995, 0.8525, 0.8201], ["Ti", 0.7103, 0.3926, 0.8525], ["N", 0.7443, 0.7053, 0.5106], ["O", 0.3667, 0.9525, 0.5849], ["Ti", 0.0664, 0.4516, 0.6224], ["O", 0.1542, 0.8572, 0.5733], ["N", 0.6271, 0.5258, 0.8736], ["O", 0.5908, 0.3321, 0.7557], ["Ti", 0.6282, 0.5596, 0.6399], ["O", 0.8796, 0.3997, 0.74], ["O", 0.3737, 0.3845, 0.473], ["La", 0.3895, 0.4676, 0.8849], ["Ti", 0.0981, 0.1927, 0.6953], ["Ti", 0.5349, 0.8862, 0.5998], ["O", 0.5277, 0.092, 0.7934], ["Ti", 0.3537, 0.1085, 0.5467], ["O", 0.2674, 0.8007, 0.4905], ["O", 0.4908, 0.7914, 0.5428], ["O", 0.5142, 0.9428, 0.6621], ["La", 0.0283, 0.2078, 0.5424], ["O", 0.7312, 0.0125, 0.7456], ["O", 0.2266, 0.4856, 0.6357], ["O", 0.8824, 0.6727, 0.7397], ["O", 0.5199, 0.6233, 0.6896], ["O", 0.5173, 0.5463, 0.5069], ["O", 0.8873, 0.0355, 0.5747], ["O", 0.5333, 0.7048, 0.9525], ["O", 0.04, 0.8361, 0.7118], ["O", 0.7565, 0.7463, 0.8918], ["O", 0.7922, 0.2432, 0.5076], ["O", 0.1153, 0.0421, 0.8124], ["Ti", 0.4888, 0.1501, 0.8918], ["Ti", 0.4877, 0.264, 0.794], ["La", 0.9859, 0.4351, 0.9032], ["O", 0.6547, 0.0617, 0.8718], ["O", 0.4012, 0.0173, 0.8803], ["O", 0.7615, 0.5439, 0.9561], ["Ti", 0.9681, 0.1352, 0.8103], ["O", 0.7901, 0.3021, 0.8964], ["La", 0.334, 0.4331, 0.5643], ["O", 0.7924, 0.1647, 0.8088], ["O", 0.823, 0.8955, 0.6854], ["O", 0.6376, 0.9898, 0.5788], ["O", 0.4641, 0.6816, 0.7733], ["O", 0.3741, 0.8591, 0.9865], ["O", 0.0349, 0.0226, 0.4981], ["O", 0.4131, 0.4455, 0.8032], ["Ti", 0.8882, 0.002, 0.6342], ["Ti", 0.6665, 0.6398, 0.9191], ["O", 0.8982, 0.3798, 0.987], ["O", 0.4584, 0.2194, 0.5656], ["Ti", 0.1858, 0.9749, 0.6146], ["O", 0.6359, 0.8574, 0.8028], ["O", 0.7802, 0.0617, 0.9513], ["O", 0.9343, 0.8241, 0.6211], ["O", 0.0541, 0.2508, 0.9454], ["La", 0.6984, 0.1931, 0.578], ["O", 0.931, 0.4609, 0.4947], ["Ti", 0.8561, 0.4901, 0.5518], ["O", 0.5311, 0.1845, 0.9513], ["Ti", 0.3653, 0.0039, 0.6905], ["O", 0.0359, 0.6827, 0.958], ["N", 0.369, 0.4484, 0.7181], ["O", 0.7552, 0.6639, 0.6721], ["Ti", 0.0057, 0.4021, 0.7853], ["N", 0.1961, 0.7864, 0.7886], ["O", 0.1085, 0.6274, 0.4699], ["La", 0.8058, 0.6985, 0.8185], ["O", 0.1604, 0.5088, 0.8767], ["O", 0.2604, 0.6726, 0.6972], ["O", 0.2067, 0.1214, 0.5817], ["O", 0.0461, 0.3065, 0.6537], ["O", 0.2814, 0.5525, 0.9527], ["O", 0.6114, 0.73, 0.6074], ["Ti", 0.212, 0.8081, 0.7228], ["O", 0.9397, 0.0741, 0.873], ["Ti", 0.1686, 0.6265, 0.8289], ["Ti", 0.7957, 0.1264, 0.8953], ["O", 0.2464, 0.2103, 0.5043], ["O", 0.4234, 0.0186, 0.5001], ["O", 0.3681, 0.9113, 0.7408], ["O", 0.6924, 0.5254, 0.5769], ["O", 0.1728, 0.8905, 0.874], ["O", 0.2587, 0.1432, 0.6887], ["O", 0.878, 0.8692, 0.4671], ["O", 0.8857, 0.8648, 0.9855], ["Ti", 0.0825, 0.8728, 0.8224], ["O", 0.2992, 0.6432, 0.5648], ["O", 0.7047, 0.438, 0.6726], ["O", 0.6763, 0.5685, 0.7602], ["O", 0.8584, 0.4696, 0.8301], ["N", 0.9673, 0.1112, 0.7349], ["O", 0.0216, 0.7049, 0.8435], ["Ti", 0.5004, 0.534, 0.7555], ["O", 0.5634, 0.2869, 0.8511], ["O", 0.7816, 0.131, 0.6475], ["O", 0.8819, 0.3507, 0.5819], ["O", 0.0472, 0.05, 0.6468], ["O", 0.1171, 0.3122, 0.7402], ["O", 0.6206, 0.1223, 0.4691], ["La", 0.6205, 0.8123, 0.7166], ["Ti", 0.6743, 0.0249, 0.8052], ["Ti", 0.9275, 0.7296, 0.6748], ["O", 0.1252, 0.3911, 0.5678], ["La", 0.2195, 0.7563, 0.93], ["O", 0.9134, 0.9033, 0.7969], ["Ti", 0.3146, 0.7933, 0.5483], ["La", 0.9533, 0.8138, 0.5468], ["O", 0.9626, 0.5913, 0.5745], ["Ti", 0.6107, 0.6606, 0.5439], ["La", 0.1794, 0.1107, 0.8896]]}, "structure_after_r2scan": {"lattice_angstrom": [[10.88, 0.0, 0.0], [0.0, 10.88, 0.0], [0.0, 0.0, 29.906]], "sites_fractional": [["Si", 0.9753, 0.9781, 0.4485], ["Si", 0.2752, 0.2758, 0.4545], ["Si", 0.0072, 0.5263, 0.4545], ["Si", 0.2124, 0.727, 0.4461], ["Si", 0.5049, 0.0352, 0.4551], ["Si", 0.7301, 0.221, 0.4555], ["Si", 0.4763, 0.489, 0.4566], ["Si", 0.763, 0.764, 0.4559], ["Si", 0.1191, 0.3764, 0.4129], ["Si", 0.374, 0.1357, 0.4063], ["Si", 0.116, 0.8747, 0.4035], ["Si", 0.3686, 0.6212, 0.4084], ["Si", 0.6248, 0.3766, 0.4141], ["Si", 0.8672, 0.123, 0.4068], ["Si", 0.6117, 0.8751, 0.4152], ["Si", 0.868, 0.627, 0.4079], ["Si", 0.999, 0.2497, 0.3647], ["Si", 0.2501, 0.0019, 0.3633], ["Si", 0.9938, 0.7465, 0.3609], ["Si", 0.2458, 0.4946, 0.3636], ["Si", 0.5045, 0.2563, 0.3632], ["Si", 0.7414, 0.9927, 0.3644], ["Si", 0.4972, 0.7496, 0.3653], ["Si", 0.7463, 0.4969, 0.3647], ["Si", 0.125, 0.125, 0.3183], ["Si", 0.375, 0.375, 0.3183], ["Si", 0.125, 0.625, 0.3183], ["Si", 0.375, 0.875, 0.3183], ["Si", 0.625, 0.125, 0.3183], ["Si", 0.875, 0.375, 0.3183], ["Si", 0.625, 0.625, 0.3183], ["Si", 0.875, 0.875, 0.3183], ["Si", 0.0, 0.0, 0.2728], ["Si", 0.25, 0.25, 0.2728], ["Si", 0.0, 0.5, 0.2728], ["Si", 0.25, 0.75, 0.2728], ["Si", 0.5, 0.0, 0.2728], ["Si", 0.75, 0.25, 0.2728], ["Si", 0.5, 0.5, 0.2728], ["Si", 0.75, 0.75, 0.2728], ["Si", 0.125, 0.375, 0.2274], ["Si", 0.375, 0.125, 0.2274], ["Si", 0.125, 0.875, 0.2274], ["Si", 0.375, 0.625, 0.2274], ["Si", 0.625, 0.375, 0.2274], ["Si", 0.875, 0.125, 0.2274], ["Si", 0.625, 0.875, 0.2274], ["Si", 0.875, 0.625, 0.2274], ["Si", 0.0, 0.25, 0.1819], ["Si", 0.25, 0.0, 0.1819], ["Si", 0.0, 0.75, 0.1819], ["Si", 0.25, 0.5, 0.1819], ["Si", 0.5, 0.25, 0.1819], ["Si", 0.75, 0.0, 0.1819], ["Si", 0.5, 0.75, 0.1819], ["Si", 0.75, 0.5, 0.1819], ["Si", 0.125, 0.125, 0.1364], ["Si", 0.375, 0.375, 0.1364], ["Si", 0.125, 0.625, 0.1364], ["Si", 0.375, 0.875, 0.1364], ["Si", 0.625, 0.125, 0.1364], ["Si", 0.875, 0.375, 0.1364], ["Si", 0.625, 0.625, 0.1364], ["Si", 0.875, 0.875, 0.1364], ["Si", 0.0043, 0.9993, 0.0915], ["Si", 0.2504, 0.2493, 0.0901], ["Si", 0.0068, 0.4975, 0.0913], ["Si", 0.2516, 0.744, 0.0926], ["Si", 0.5016, 0.002, 0.0908], ["Si", 0.7542, 0.2464, 0.0888], ["Si", 0.5101, 0.4919, 0.0905], ["Si", 0.7462, 0.7519, 0.0918], ["Si", 0.1374, 0.3818, 0.0427], ["Si", 0.3749, 0.1231, 0.0446], ["Si", 0.1231, 0.8647, 0.0482], ["Si", 0.3844, 0.6219, 0.0493], ["Si", 0.63, 0.3669, 0.0399], ["Si", 0.8916, 0.1286, 0.0437], ["Si", 0.6309, 0.8838, 0.0447], ["Si", 0.8753, 0.6246, 0.0506], ["Si", 0.9974, 0.2773, 0.9967], ["Si", 0.2651, 0.9716, 0.0051], ["Si", 0.9758, 0.759, 0.0027], ["Si", 0.2934, 0.484, 0.9991], ["Si", 0.4805, 0.2567, 0.9958], ["Si", 0.7876, 0.9814, 0.0016], ["Si", 0.4817, 0.7716, 0.0062], ["Si", 0.7837, 0.4849, 0.0026], ["O", 0.3258, 0.2474, 0.7762], ["Ti", 0.8048, 0.5693, 0.7111], ["O", 0.1984, 0.9969, 0.958], ["N", 0.0018, 0.3113, 0.8276], ["O", 0.9594, 0.6056, 0.678], ["Ti", 0.8931, 0.9773, 0.7361], ["O", 0.3041, 0.6915, 0.8579], ["Ti", 0.3517, 0.5704, 0.6683], ["N", 0.2336, 0.9132, 0.6617], ["O", 0.465, 0.5111, 0.6201], ["Ti", 0.2797, 0.404, 0.7597], ["O", 0.3237, 0.2498, 0.8902], ["O", 0.3849, 0.3697, 0.9839], ["N", 0.1594, 0.5139, 0.7882], ["La", 0.763, 0.2569, 0.716], ["La", 0.395, 0.8665, 0.8162], ["Ti", 0.6638, 0.3993, 0.8688], ["N", 0.7424, 0.7124, 0.51], ["O", 0.353, 0.9526, 0.5814], ["Ti", 0.0615, 0.4587, 0.6189], ["O", 0.1435, 0.8537, 0.5653], ["N", 0.5594, 0.5067, 0.8954], ["O", 0.5798, 0.3169, 0.7453], ["Ti", 0.6227, 0.5797, 0.6376], ["O", 0.8819, 0.4404, 0.7439], ["O", 0.3705, 0.3862, 0.473], ["La", 0.3467, 0.4669, 0.8803], ["Ti", 0.091, 0.2039, 0.6919], ["Ti", 0.5216, 0.8948, 0.5951], ["O", 0.5133, 0.0911, 0.7929], ["Ti", 0.3377, 0.1104, 0.5448], ["O", 0.2721, 0.8114, 0.4846], ["O", 0.4853, 0.7995, 0.5373], ["O", 0.4994, 0.9511, 0.6568], ["La", 0.0151, 0.2147, 0.5356], ["O", 0.7192, 0.0339, 0.7405], ["O", 0.214, 0.51, 0.6338], ["O", 0.8321, 0.7363, 0.7354], ["O", 0.5127, 0.6428, 0.6866], ["O", 0.517, 0.548, 0.5049], ["O", 0.8773, 0.0499, 0.5714], ["O", 0.5281, 0.7118, 0.9598], ["O", 0.0271, 0.8611, 0.7131], ["O", 0.6956, 0.7447, 0.8845], ["O", 0.7951, 0.2487, 0.5031], ["O", 0.0959, 0.0617, 0.8167], ["Ti", 0.4626, 0.1542, 0.89], ["Ti", 0.4856, 0.2637, 0.7889], ["La", 0.9541, 0.4455, 0.9023], ["O", 0.6416, 0.0702, 0.8692], ["O", 0.381, 0.0169, 0.8787], ["O", 0.7655, 0.5552, 0.9545], ["Ti", 0.9451, 0.1559, 0.8142], ["O", 0.7558, 0.2987, 0.9065], ["La", 0.3321, 0.4387, 0.5637], ["O", 0.7768, 0.182, 0.8035], ["O", 0.8139, 0.925, 0.679], ["O", 0.6321, 0.9942, 0.5757], ["O", 0.4632, 0.6984, 0.7707], ["O", 0.3667, 0.8621, 0.9898], ["O", 0.0246, 0.0185, 0.4972], ["O", 0.4236, 0.455, 0.7966], ["Ti", 0.8772, 0.0314, 0.6328], ["Ti", 0.6408, 0.6383, 0.9228], ["O", 0.8925, 0.3867, 0.9875], ["O", 0.4414, 0.2231, 0.5651], ["Ti", 0.1561, 0.9688, 0.6102], ["O", 0.6292, 0.872, 0.7973], ["O", 0.7518, 0.0509, 0.9556], ["O", 0.9554, 0.855, 0.6207], ["O", 0.0429, 0.2554, 0.9454], ["La", 0.6844, 0.1973, 0.5709], ["O", 0.9381, 0.4733, 0.4988], ["Ti", 0.8495, 0.4964, 0.5538], ["O", 0.5145, 0.1876, 0.9487], ["Ti", 0.3501, 0.0125, 0.6841], ["O", 0.0298, 0.6908, 0.9593], ["N", 0.3709, 0.4624, 0.7124], ["O", 0.7448, 0.6898, 0.6636], ["Ti", 0.0247, 0.4069, 0.777], ["N", 0.1861, 0.8112, 0.788], ["O", 0.1102, 0.6324, 0.4694], ["La", 0.7804, 0.7079, 0.8159], ["O", 0.1234, 0.5491, 0.8782], ["O", 0.2524, 0.6869, 0.6993], ["O", 0.1857, 0.1123, 0.5772], ["O", 0.0276, 0.3274, 0.6569], ["O", 0.2703, 0.552, 0.9518], ["O", 0.5944, 0.7383, 0.6033], ["Ti", 0.2011, 0.8245, 0.7226], ["O", 0.9145, 0.0994, 0.8756], ["Ti", 0.1509, 0.6485, 0.8268], ["Ti", 0.7681, 0.1283, 0.9022], ["O", 0.2362, 0.2142, 0.5026], ["O", 0.4183, 0.0263, 0.4994], ["O", 0.3519, 0.9287, 0.7363], ["O", 0.6866, 0.5365, 0.5763], ["O", 0.1227, 0.8892, 0.8765], ["O", 0.2515, 0.1568, 0.6842], ["O", 0.8729, 0.8703, 0.4638], ["O", 0.8776, 0.8667, 0.988], ["Ti", 0.0606, 0.8917, 0.8204], ["O", 0.2952, 0.6456, 0.5577], ["O", 0.7093, 0.4639, 0.6722], ["O", 0.6735, 0.5745, 0.7563], ["O", 0.7908, 0.4975, 0.8509], ["N", 0.9604, 0.1323, 0.7334], ["O", 0.9928, 0.7185, 0.8294], ["Ti", 0.5042, 0.5548, 0.7501], ["O", 0.5366, 0.2877, 0.8493], ["O", 0.7687, 0.1579, 0.643], ["O", 0.866, 0.3501, 0.5783], ["O", 0.0354, 0.0769, 0.6452], ["O", 0.1268, 0.3246, 0.738], ["O", 0.619, 0.1256, 0.4711], ["La", 0.6186, 0.8324, 0.7132], ["Ti", 0.6679, 0.0382, 0.8021], ["Ti", 0.9184, 0.7667, 0.6744], ["O", 0.1225, 0.383, 0.57], ["La", 0.2102, 0.7592, 0.9296], ["O", 0.8921, 0.9399, 0.7971], ["Ti", 0.3064, 0.7986, 0.5431], ["La", 0.9333, 0.8409, 0.5449], ["O", 0.9586, 0.5802, 0.5857], ["Ti", 0.6025, 0.6689, 0.5408], ["La", 0.153, 0.1089, 0.8943]]}, "definitions": "The barrier for holes is the channel's valence edge less the insulator's, and that for electrons is the insulator's conduction edge less the channel's. By our own rule, the glass's valence edge passes over one filled level for every 20 anions, which in oxides usually puts it 0.2 to 0.7 eV under the highest, and with nitrogen can put it further. Its conduction edge passes over up to as many empty levels that are spread over fewer than ten atoms.", "run_times": ["r²SCAN and HSE06 on the channel's crystal in our DFT code (8 atoms): 26 s on 16 vCPUs (Intel Xeon).", "melt, quench and vibrations of the glass with PET-MAD, 6 runs (102 atoms): 1,131 to 2,560 s each on 4 vCPUs (AMD EPYC, Intel Xeon).", "r²SCAN relaxation of the glass in our DFT code, 6 runs (102 atoms): 212 to 563 s each on 16 vCPUs (AMD EPYC, Intel Xeon).", "levels of the glass in our DFT code, once with HSE06 and twice with dielectric-dependent PBE0, 6 runs (102 atoms): 344 to 578 s each on 16 vCPUs (AMD EPYC, Intel Xeon).", "melt and quench of the insulator on the channel with PET-MAD, 10 runs (214 atoms): 973 to 1,450 s each on 16 vCPUs (AMD EPYC, Intel Xeon).", "r²SCAN relaxation of the stack in our DFT code, 10 runs (214 atoms): 121 to 235 s each on 16 vCPUs (AMD EPYC, Intel Xeon)."]}